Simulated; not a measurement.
{"formula": "TiP2O7", "space_group": "Pa-3", "property": "quasiparticle band gap", "method": {"name": "G₀W₀ from r²SCAN with the DFT code's correction for the incomplete basis, without phonons or spin–orbit coupling", "program": "The DFT code, with the basis correction from", "known_error": "In our tests on 28 compounds of Ti, V or Cr, G₀W₀ from r²SCAN with the basis correction and the self-energy's diagonal alone missed 9 measured band gaps by 0.3 eV on average (by 6% in the median) and by 0.9 at worst, and was too wide in 7 and too narrow in 2. It lay from 0.27 eV below to 2.61 eV above the 19 measured optical gaps, which excitons can lower, and differed from them by 32% in the median. Spin–orbit coupling was included in 24 of those tests."}, "notes": ["Excitons absorb light below this gap: by some tens of meV in a covalent semiconductor, by up to several tenths of an eV in an oxide, and by 1 to 4 eV where molecular ions or separate groups, such as NO₂⁻ or VO₄³⁻, hold them.", "Coordinates of k are in the reciprocal axes of the conventional cell.", "The remaining notes are on the crystal's structure and ground state.", "A real form can lie above another if it is made at high pressure or temperature. DFT can also misrank two forms, as r²SCAN puts rutile above anatase, and hcp Co above bcc."], "values": {"band_gap_eV": 5.27, "gap_type": "indirect, but nearly direct", "valence_top_at": "X", "conduction_bottom_at": "Γ", "least_direct_gap_eV": 5.3, "least_direct_gap_at": "Γ", "numerical_error_eV": 0.25, "quasiparticle_weight_at_valence_top": 0.74, "quasiparticle_weight_at_conduction_bottom": 0.72, "gap_between_the_same_states_in_r²SCAN_eV": 3.3, "gap_between_the_same_states_with_bare_exchange_eV": 16.4}, "structure": {"cell": {"a": 8.142}, "sites": [["Ti", "4a", 0, 0, 0], ["P", "8c", 0.3883, 0.3883, 0.3883], ["O", "4b", 0.5, 0.5, 0.5], ["O", "24d", 0.0583, 0.7129, 0.4147]], "relaxed_in": "r²SCAN", "starting_structure": "a calculated one from the Materials Project"}, "ground_state": {"method": "r²SCAN", "program": "dft", "energy_above_hull_meV_per_atom": 26, "band_gap_eV": 3.29, "magnetic_order": "none"}, "notes_on_the_results": {"notes": ["Other k-points, in another valley or along a flat band, lie so near an edge in energy that whether the gap is direct is too close to tell. Taken at face value, the valence band is about as high at a point near k = (0.3, 0.3, 0) as at X.", "On 16 k-points, with the screening and the empty bands cut off at 100 eV, G₀W₀'s gap is an unconverged 5.37 eV between the final edge states. Extrapolating the mesh, from 4 and 16 points, changes that by −0.01 eV. The DFT code's own correction for the incomplete basis, taken from two further runs on that finer mesh, one without it and one with it and with the program's own choice of bands and screening cutoff, changes it by −0.09 eV. The numerical error is about ±0.25 eV, mostly from the basis. The basis's share of that error isn't measured for this crystal, but is taken as 40% of the correction, and at least 0.25 eV.", "The compact d levels of Ti converge very slowly with the basis in GW, so where they form a band edge, the gap rests on the DFT code's correction for that basis, and may be off by a few tenths of an eV. Its accuracy isn't established for Ti, where the error may be larger.", "As is usual, this G₀W₀ takes only the self-energy's diagonal, and linearises the quasiparticle equation. The weights Z are from the runs without the basis correction.", "The DFT code gives the quasiparticle levels and their correction for the basis, and our own scripts extrapolate them in k-points and interpolate them onto a denser mesh of k-points.", "The remaining notes are on the crystal's structure and ground state.", "The crystal lies 26 meV per atom above another structure of this formula, one built by analogy with a form of TiAs₂O₇, in space group P2_1/c."]}, "run_times": {"this_property": ["G₀W₀@r²SCAN quasiparticle energies with their ground state (40 atoms, 4 k-points, 1,354 bands, 100 eV screening cutoff): 75 s on 4 vCPUs (AMD EPYC).", "G₀W₀@r²SCAN quasiparticle energies with their ground state (40 atoms, 16 k-points, 1,354 bands, 100 eV screening cutoff): 83 s on 16 vCPUs (AMD EPYC).", "r²SCAN single point with band energies (40 atoms, 3×3×3 k-mesh, bands at 1 k-point): 10 s on 4 vCPUs (AMD EPYC).", "G₀W₀@r²SCAN quasiparticle energies without the basis correction, with their ground state (40 atoms, 16 k-points, 1,354 bands, 100 eV screening cutoff): 1.8 min on 16 vCPUs (Intel Xeon).", "G₀W₀@r²SCAN quasiparticle energies with the basis correction, with their ground state (40 atoms, 16 k-points, 829 bands, 100 eV screening cutoff): 1.9 min on 16 vCPUs (Intel Xeon).", "Together these used 87 vCPU-minutes."]}}